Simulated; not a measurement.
{"formula": "Y3RhPt2InSn2", "space_group": "Amm2", "property": "plasma frequency and Fermi velocity", "method": {"name": "r²SCAN", "program": "The DFT code and BoltzTraP2 26.3.1", "known_error": "In our tests on 28 metals, its plasma frequencies missed the measured ones by 13% in the median and were mostly too high, most of all in the magnets Fe and FeSn, at 1.7 and 2.6 times the measured."}, "notes": ["BoltzTraP2 interpolated the bands from 190 irreducible k-points. The sums over the Fermi surface are at 300 K, without spin–orbit coupling. The plasma frequency is Drude's, unscreened. All electrons are taken to have one mean free path λ, which isn't calculated. Correlations that make electrons heavier are left out."], "structure": {"cell": {"a": 3.815, "b": 13.239, "c": 7.616}, "sites": [["Y", "2a", 0, 0, 0], ["Y", "4d", 0, 0.2019, 0.3868], ["Rh", "2a", 0, 0, 0.6008], ["Pt", "4e", 0.5, 0.1672, 0.0901], ["In", "2b", 0.5, 0, 0.3337], ["Sn", "4e", 0.5, 0.1291, 0.7187]], "relaxed_in": "r²SCAN", "starting_structure": "a calculated one from the Open Quantum Materials Database"}, "values": {"plasma_frequency_eV": 3.8, "rms_fermi_velocity_1e5_m_per_s": 5.31, "resistivity_times_mean_free_path_1e-16_ohm_m2": 18.7, "lowest_plasma_frequency_eV": 2.75, "highest_plasma_frequency_eV": 5.05, "resistivity_times_mean_free_path_along_best_axis_1e-16_ohm_m2": 10.8, "resistivity_times_mean_free_path_along_worst_axis_1e-16_ohm_m2": 35.1}, "ground_state": {"method": "r²SCAN", "program": "dft", "energy_above_hull_meV_per_atom": 0, "magnetic_order": "none"}, "notes_on_the_results": {"notes": ["The plasma frequency is 5.05 eV along a, 3.20 along c and 2.75 along b, with a root mean square of 3.80. On their own k-mesh, these sums have 0.42 states per eV and atom at the Fermi level.", "The resistivity times λ is 10.8 × 10⁻¹⁶ Ω m² along a, 25.7 along c and 35.1 along b, with a harmonic mean of 18.7."]}, "run_times": {"this_property": ["r²SCAN single point with band energies (9 atoms, 210 k-points, bands at 79 k-points): 29 s on 4 vCPUs (AMD EPYC).", "r²SCAN single point with band energies, 2 runs (9 atoms, 210 k-points): 20 s (bands at 190 k-points) and 30 s (bands at 320 k-points) on 16 vCPUs (AMD EPYC).", "BoltzTraP2, band interpolation and Boltzmann transport, 2 runs (9 atoms, 6 bands): 5 s (79 irreducible k-points) and 6 s (190 irreducible k-points) on 4 vCPUs (Intel Xeon).", "Together these used 16 vCPU-minutes."]}}